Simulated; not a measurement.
{"title": "Al dissolved in C49 TiSi₂", "series": ["Al in silicides, between the sites", "Al in silicides, on a metal's site", "Al in silicides, on a non-metal's site", "Guests in C49 TiSi₂, between the sites", "Guests in C49 TiSi₂, on the Si site", "Guests in C49 TiSi₂, on the Ti site"], "method": "Plane-wave PAW DFT in our DFT code, in a neutral periodic cell of the ideal crystal, of fixed size, at 0 K, with no zero-point energy or spin–orbit coupling. The learned potential PET-OMat-S 1.0 proposed starting structures, and gives none of the values. r²SCAN relaxed them with quicker settings: a 2×2×2 k-mesh, a smearing of 0.2 eV, coarser grids, larger cores for a host's late metals, and plane waves that fade out around 390 eV. r²SCAN's energies are single points at those structures, on a 5×5×5 mesh (interpolated from a coarser one) with that cutoff at 390 eV and a search for lower electronic and magnetic states, and are extrapolated from a smearing of 0.1 eV to none. PBEsol, RPBE and optB86b-vdW gave single points on the coarse mesh, with spin only where r²SCAN has moments and with those structures stretched to each one's own lattice, and take r²SCAN's correction for the mesh.", "definitions": "A solution energy is that of putting one guest atom in the crystal, and is positive where that costs energy. The guest comes from face-centred cubic Al. A removed host atom goes to a reservoir at either of two limits. Each is where the host meets that pure element (hexagonal close-packed Ti; diamond-cubic Si) or, if that comes first, where the other element's vacancies cost nothing. Each method has its own limits, which are named as in r²SCAN. These are outer bounds, which ignore antisites, the host's other compounds and any that the guest would form. A relaxation volume is by how much the defect would swell the crystal at a fixed shape (which the bulk modulus also assumes), from the cell's pressure. The strain energy is roughly what that swelling would take off the solution energy, and hasn't been taken off. A route's highest saddle includes the making of any vacancy, and so is its activation energy in equilibrium, along its easiest direction. Routes and sites that aren't listed aren't compared, and may be lower.", "known_errors": "These solution energies haven't been checked against measurements. Interstitials' barriers in compounds haven't been checked against measurements. In compounds, activation energies were on average 51% off the measured ones, and 9 of 10 were too high. That misses our mark for the values. In tests, a final mesh 1.6 times as dense moved 9 solution energies by 0.03 eV on average (0.9% of their size, and 0.06 eV at most). Cells of twice the size moved 15 solution energies by 0.05 eV on average (1.4% of their size, and 0.19 eV at most). VASP in our DFT code's place moved 9 solution energies by 0.01 eV on average (0.3% of their size, and 0.03 eV at most).", "host": {"name": "C49 TiSi₂", "structure": "ZrSi₂ type (C49)", "space_group": "Cmcm (63)", "r²SCAN lattice constants, Å": [3.527, 13.514, 3.565], "r²SCAN bulk modulus, GPa": 139, "supercell": "120 sites, at least 13.2 Å from their images", "formation energy, eV per atom": {"r²SCAN": -0.55, "PBEsol": -0.67, "RPBE": -0.52, "optB86b-vdW": -0.57}, "r²SCAN mean Bader charges, e": {"Ti": 1.25, "Si": -0.62}, "r²SCAN chemical potentials, in eV from the pure elements'": {"Ti-rich (where Si vacancies cost nothing)": {"Ti": -0.25, "Si": -0.71}, "Si-rich": {"Ti": -1.66, "Si": 0.0}}}, "sites": {"on the Ti site": {"solution energy, eV": {"against pure Ti": {"r²SCAN": 3.84, "PBEsol": 3.67, "RPBE": 3.46, "optB86b-vdW": 3.62}, "Ti-rich (where Si vacancies cost nothing)": {"r²SCAN": 3.59, "PBEsol": 3.67, "RPBE": 3.27, "optB86b-vdW": 3.62}, "Si-rich": {"r²SCAN": 2.18, "PBEsol": 1.65, "RPBE": 1.89, "optB86b-vdW": 1.92}}, "agreement": "r²SCAN, PBEsol, RPBE and optB86b-vdW put its value against pure Ti from 3.46 to 3.84 eV, a spread of 10% of r²SCAN's value.", "in r²SCAN": {"guest's nearest atoms' distances, Å": {"Si": [2.58, 2.59, 2.59, 2.59, 2.68, 2.69, 2.69, 2.69, 2.76, 2.76], "Ti": [3.25, 3.26]}, "guest's Bader charge, e": 2.09, "guest's Bader volume, Å³": 5.4, "guest's moment, μB": 0.0, "relaxation volume, Å³": 2.6, "those distances in the perfect crystal, Å": {"Si": [2.58, 2.58, 2.58, 2.58, 2.66, 2.66, 2.66, 2.66, 2.81, 2.81], "Ti": [3.31, 3.31]}, "guest's distance from the site, Å": 0.05, "largest move of a host atom, Å": 0.03, "strain energy of the fixed cell, eV": 0.0, "atoms around the guest (x y z from it, Å)": "Si 1.79 0.55 1.79; Si -1.79 0.54 1.79; Si -1.78 0.54 -1.80; Si 1.78 0.55 -1.80; Si 0.00 -2.00 1.78; Si 0.00 -1.99 -1.80; Si 1.78 -2.02 -0.01; Si -1.78 -2.02 -0.01; Si -1.77 2.12 -0.01; Si 1.77 2.12 -0.01; Ti 0.00 2.73 1.77; Ti 0.00 2.73 -1.79"}}, "on the Si site": {"solution energy, eV": {"against pure Si": {"r²SCAN": -0.12, "PBEsol": 0.11, "RPBE": -0.09, "optB86b-vdW": -0.06}, "Ti-rich (where Si vacancies cost nothing)": {"r²SCAN": -0.83, "PBEsol": -0.9, "RPBE": -0.78, "optB86b-vdW": -0.91}, "Si-rich": {"r²SCAN": -0.12, "PBEsol": 0.11, "RPBE": -0.09, "optB86b-vdW": -0.06}}, "agreement": "r²SCAN, PBEsol, RPBE and optB86b-vdW put its value against pure Si from -0.12 to 0.11 eV, a spread of 192% of r²SCAN's value, and differ on its sign.", "in r²SCAN": {"guest's nearest atoms' distances, Å": {"Si": [2.53, 2.53, 2.53, 2.53, 3.07, 3.07, 3.11, 3.11], "Ti": [2.71, 2.71, 2.71, 2.71]}, "guest's Bader charge, e": 1.3, "guest's Bader volume, Å³": 8.7, "guest's moment, μB": 0.0, "relaxation volume, Å³": 2.3, "those distances in the perfect crystal, Å": {"Si": [2.51, 2.51, 2.51, 2.51, 3.13, 3.13, 3.15, 3.15], "Ti": [2.66, 2.66, 2.66, 2.66]}, "guest's distance from the site, Å": 0.01, "largest move of a host atom, Å": 0.06, "strain energy of the fixed cell, eV": 0.0, "atoms around the guest (x y z from it, Å)": "Si 1.78 0.02 1.80; Si 1.78 0.02 -1.80; Si -1.78 0.02 -1.80; Si -1.78 0.02 1.80; Ti 0.00 -2.00 1.83; Ti 0.00 -2.00 -1.83; Ti 1.81 2.02 0.00; Ti -1.81 2.03 0.00; Si -1.74 -2.53 0.00; Si 1.74 -2.53 0.00; Si 0.00 2.56 1.77; Si 0.00 2.56 -1.77", "each Wyckoff site's energy over the lowest, with the quicker settings, eV": [["4c", 0.15], ["4c", 0.0]]}}, "added, as an interstitial": {"solution energy, eV": {"r²SCAN": 4.23, "PBEsol": 4.34, "RPBE": 4.01, "optB86b-vdW": 4.12}, "agreement": "r²SCAN, PBEsol, RPBE and optB86b-vdW put it from 4.01 to 4.34 eV, a spread of 8% of r²SCAN's value.", "in r²SCAN": {"form": "The guest is on a site of Si, 0.48 Å from its centre. An atom of Si (4.2 Å from the guest) lies off the sites, 2.22 Å from an atom of Si.", "guest's nearest atoms' distances, Å": {"Si": [2.37, 2.53, 2.76, 2.76, 2.76, 2.85], "Ti": [2.55, 2.55, 2.65, 2.65]}, "guest's moment, μB": 0.0, "relaxation volume, Å³": 22.3, "atoms around the guest (x y z from it, Å)": "Si 0.00 1.56 -1.78; Si 0.00 1.91 1.65; Ti 1.81 -0.15 1.79; Ti -1.81 -0.15 1.79; Ti 1.82 -0.19 -1.91; Ti -1.82 -0.19 -1.91; Si 0.00 -2.13 1.74; Si -1.76 -2.12 -0.07; Si 1.76 -2.12 -0.07; Si 0.00 -2.16 -1.86; Ti -1.74 2.69 -0.11; Ti 1.74 2.69 -0.11", "strain energy of the fixed cell, eV": 0.13}}}, "compared": {"Ti-rich (where Si vacancies cost nothing)": {"lowest of these sites": {"r²SCAN": "Si site", "PBEsol": "Si site", "RPBE": "Si site", "optB86b-vdW": "Si site"}, "each route's highest saddle over the guest on its lowest site, eV": {"as an interstitial": {"r²SCAN": 6.2, "PBEsol": 6.33, "RPBE": 5.79, "optB86b-vdW": 6.15}, "by Si vacancies": {"r²SCAN": 0.92, "PBEsol": 0.82, "RPBE": 0.76, "optB86b-vdW": 0.71}}, "lowest of these routes": {"r²SCAN": "by Si vacancies", "PBEsol": "by Si vacancies", "RPBE": "by Si vacancies", "optB86b-vdW": "by Si vacancies"}}, "Si-rich": {"lowest of these sites": {"r²SCAN": "Si site", "PBEsol": "Si site", "RPBE": "Si site", "optB86b-vdW": "Si site"}, "each route's highest saddle over the guest on its lowest site, eV": {"as an interstitial": {"r²SCAN": 5.49, "PBEsol": 5.32, "RPBE": 5.1, "optB86b-vdW": 5.3}, "by Si vacancies": {"r²SCAN": 1.63, "PBEsol": 1.83, "RPBE": 1.45, "optB86b-vdW": 1.56}}, "lowest of these routes": {"r²SCAN": "by Si vacancies", "PBEsol": "by Si vacancies", "RPBE": "by Si vacancies", "optB86b-vdW": "by Si vacancies"}}}, "run_times": ["r²SCAN relaxation of the perfect supercell, in our DFT code (120 atoms): 64 s on 16 vCPUs (AMD EPYC).", "r²SCAN single points at the full cutoff, on the fine mesh with a search for lower electronic states, and on the coarse mesh, in our DFT code, 14 runs (120 to 121 atoms): 26 to 37 s each on one H100.", "single points in PBEsol, RPBE, optB86b-vdW, in our DFT code, 4 runs (120 to 121 atoms): 12 to 48 s each on one H100.", "relaxations of a reference crystal or molecule in each functional, in our DFT code, 8 runs (1 to 8 atoms): 5 to 69 s each on 8 vCPUs (AMD EPYC, Intel Xeon).", "a search for single sites' forms with the learned potential PET-OMat-S 1.0, which only proposes structures, 2 runs (120 atoms): 59 to 86 s each on 4 vCPUs (Intel Xeon).", "r²SCAN relaxations of one site, in our DFT code, 2 runs (120 atoms): 70 to 164 s each on 8 vCPUs (AMD EPYC 9755).", "a search for forms and paths with the learned potential PET-OMat-S 1.0, which only proposes structures, 2 runs (121 atoms): 872 to 1,086 s each on 8 vCPUs (Intel Xeon).", "a stretch of the search for the lowest path, which is many r²SCAN relaxations and elastic bands, in our DFT code (121 atoms): 294 s on one H100."]}